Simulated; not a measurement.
{"formula": "Y2ZnSi2", "space_group": "C2/m", "property": "band gap", "method": {"name": "HSE06, without phonons or spin–orbit coupling", "program": "dft", "known_error": "In our tests HSE06 closed several narrow gaps, of up to 0.3 eV, and an optical one of 0.75 eV. A zero can also be false where the real crystal has a lower symmetry."}, "values": {"band_gap_eV": 0.0}, "structure": {"cell": {"a": 10.648, "b": 4.177, "c": 10.424, "beta": 118.07}, "sites": [["Y", "4i", 0.1053, 0, 0.41], ["Y", "4i", 0.2905, 0, 0.8469], ["Zn", "4i", 0.4437, 0, 0.1905], ["Si", "4i", 0.0389, 0, 0.9128], ["Si", "4i", 0.3824, 0, 0.3889]], "relaxed_in": "r²SCAN", "starting_structure": "a calculated one from the Alexandria database"}, "ground_state": {"method": "r²SCAN", "program": "dft", "energy_above_hull_meV_per_atom": 61, "band_gap_eV": 0.0, "magnetic_order": "none"}, "run_times": {"this_property": ["HSE06 single point with band energies (10 atoms, 100 k-points, bands at 12 k-points): 22 s on 16 vCPUs (AMD EPYC)."]}}